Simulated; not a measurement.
{"material": "A free film of monoclinic (P2₁/c) HfO2 with (110) faces, 8 layers of cations thick, at its crystal's own lattice, with 3 × (NH3 taken up) on each face of the cell", "series": ["A free film of monoclinic (P2₁/c) HfO2 with (110) faces, 8 layers of cations thick, at its crystal's own lattice, with both faces ended alike. What changes is the ending.", "A free film of HfO2 with faces that come from the fluorite cube's {110}, 8 layers of cations thick, at its crystal's own lattice, with 3 × (NH3 taken up) on each face of the cell. What changes is the phase and its face.", "A free film of monoclinic (P2₁/c) HfO2 with (110) faces, 8 layers of cations thick, at its crystal's own lattice, with n × (NH3 taken up) on each face of the cell. What changes is the number n.", "A free film of a compound in the phase monoclinic (P2₁/c) with (110) faces, 8 layers of cations thick, at its crystal's own lattice, with 3 × (NH3 taken up) on each face of the cell. What changes is the compound."], "method": "Plane-wave PAW DFT in VASP 6.6.1, with static nuclei and a 600 eV cutoff, on a neutral periodic film of Hf16O32H18N6 with 14 Å of vacuum and a dipole correction. It was cut from the crystal's r²SCAN+rVV10 structure (indexed on a cell of 5.087, 5.183 and 5.249 Å at 90.0°, 99.3° and 90.0°), with a face of 5.249 × 7.262 Å at 96.5°. Energies are on a 2×1 k-mesh that is shifted off Γ. Levels are on a 2×2 one with Γ, which can miss a band's edge, and so are HSE06's energies, as differences from r²SCAN+rVV10's. One-shot HSE06 is HSE06's energy and levels on r²SCAN+rVV10's orbitals, without self-consistency. There is no vibrational energy, substrate or electrode. The learned potential PET-MAD, with an electrostatic term of ours, relaxed 1249 arrangements of a face on 2 cuts of the crystal, with the inside held, and then 64 whole films. With its steps, r²SCAN+rVV10 relaxed 6 structures, and this is the lowest that keeps the phase. The others ended +0.05, +0.14, +0.29, +0.39 and +0.49 eV from it. No larger cell was searched, and no other phase unless the film fell into it. Every atom was free, with no symmetry. The other functionals' values are single points on that structure and on its crystal's. By our own marks, a film keeps its phase if at most a twentieth of its middle layers' bonds break, as few are new, and as vectors they lie within 0.42 Å of the crystal's on average. A bond that moves by over 1.2 Å counts as broken.", "known_errors": ["r²SCAN+rVV10's adsorption energies of water, with no vibrations, against 10 heats measured on oxides' powders: 39% off on average (our mark is 25%), and 10 are too large in size; the changes between them are 59% off (mark 50%), and 26 of 33 go the right way. This missed our marks.", "r²SCAN+rVV10's adsorption energies of water and ammonia, with no vibrations, against 6 from thermal desorption off single faces of TiO2 and MgO: 24% off on average (our mark is 25%), and 5 are too large in size; the changes between them are 40% off (mark 50%), and 6 of 6 go the right way. This met our marks.", "r²SCAN+rVV10's surface energies with water, against 7 measured on powders: 62% off on average (our mark is 25%), and 0 are too large in size; the changes between them are 92% off (mark 50%), and 13 of 17 go the right way. This missed our marks.", "The crystals' ionisation energies in HSE06, one-shot or self-consistent, against 9 from photoemission on oxides and GaN: 7% off on average (our mark is 10%), and 3 are too large in size; the changes between them are 71% off (mark 50%), and 24 of 27 go the right way. This missed our marks.", "A search with twice the effort, from another seed, found a lower form, by over 0.02 J/m², in 3 of 34 films with an ending or moved ions that keep their phase. The largest gain was 0.09 J/m², or 8% of their mean surface energy.", "The records give the forms so found, but a film with no such start may have missed as much.", "With hydrogen on the faces, the levels depend on which of several nearly tied arrangements is lowest. In 33 of our first 94 watered films with several forms, those within 0.1 eV of each other differed by over 0.5 eV in the vacuum's step, and by up to 1.9 eV, or 30% of an ionisation energy.", "In PBEsol, Quantum ESPRESSO's energies for each area differ from VASP's by 1.1% on average, in 82 of our bare films.", "On average over the 348 of our bare HfO2 films that had both, one-shot HSE06 differs from self-consistent HSE06 by 0.3% in the energy for each area, +0.05 eV (+0.6%) in the ionisation energy and +0.13 eV (+2.5%) in the gap.", "Another code, our DFT code, with its own PAW files, puts the polar, antipolar and tetragonal crystals' r²SCAN+rVV10 energies over the monoclinic's within 2.1 meV per cation of VASP's, and within 3.5%."], "doubts": ["Some of these results are doubtful; see the notes after them."], "thickness_at_the_crystal's_density_nm": 1.44, "r²SCAN+rVV10_phase": "Of the 78 bonds that its middle has as cut, it has broken 0, and it has made 0 new. As vectors they lie 0.04 Å from the crystal's. The coordination there is 6.7. So it keeps its phase.", "energies": {"about": "The film's energy over that of its crystal and the gases, for the area of its two faces, so it's their mean. The cell takes up 6 NH3, as free molecules at 0 K.", "surface_energy_J_per_m2": {"r²SCAN+rVV10": 0.353, "r²SCAN": 0.317, "PBEsol": 0.211, "LDA": 0.012, "one-shot HSE06": 0.344, "spread_as_percent_of_the_main_value": 97}, "the_compound's_usual_phase": "monoclinic (P2₁/c)", "the_film's_energy_over_that_phase's_crystal_and_the_gases_meV_per_cation": {"r²SCAN+rVV10": 104.4, "r²SCAN": 93.7, "PBEsol": 62.4, "LDA": 3.5, "one-shot HSE06": 101.7}, "coverage": "7.92 × (NH3 taken up) per nm²", "energy_of_the_change_from_the_bare_film_eV": {"for": "each (NH3 taken up)", "r²SCAN+rVV10": -1.219, "r²SCAN": -1.06, "PBEsol": -1.039, "LDA": -1.345, "one-shot HSE06": -0.923, "methods_agree_on_the_sign": "yes"}}, "r²SCAN+rVV10_stress": {"about": "The film's stress beyond its crystal's, as the mean of its two faces. It's positive where a face would shrink, and x is along the cell's first axis.", "surface_stress_N_per_m": {"xx": -0.56, "yy": 0.54, "xy": -0.22}}, "levels_eV": {"the_top's_vacuum_over_the_bottom's": {"r²SCAN+rVV10": 0.01, "r²SCAN": 0.01, "PBEsol": 0.01, "LDA": 0.01}, "about_the_edges": "Against the vacuum beside each face. The film's own edges are its last filled and first empty levels, wherever in the film they lie. The crystal's edges are those of the bulk, placed by the mean potential at the middle layers' cations, so they leave out surface states and confinement.", "the_film's_own_edges": {"r²SCAN+rVV10": {"top": {"ionisation_energy": 5.4, "electron_affinity": 0.89}, "bottom": {"ionisation_energy": 5.39, "electron_affinity": 0.88}, "gap": 4.51}, "one-shot HSE06": {"top": {"ionisation_energy": 6.11, "electron_affinity": 0.76}, "bottom": {"ionisation_energy": 6.1, "electron_affinity": 0.75}, "gap": 5.35}}, "the_crystal's_edges": {"r²SCAN+rVV10": {"top": {"ionisation_energy": 5.49, "electron_affinity": 0.94}, "bottom": {"ionisation_energy": 5.48, "electron_affinity": 0.93}, "gap": 4.56}, "one-shot HSE06": {"top": {"ionisation_energy": 6.23, "electron_affinity": 0.48}, "bottom": {"ionisation_energy": 6.22, "electron_affinity": 0.46}, "gap": 5.75}}, "change_in_the_crystal's_ionisation_energy_from_the_bare_film_as_the_faces'_mean": {"r²SCAN+rVV10": -0.7, "one-shot HSE06": -0.71, "methods_agree_on_the_sign": "yes"}}, "r²SCAN+rVV10_structure": {"about": "Coordinations are Hoppe's effective ones, with their weighted bond lengths. An anion's charge is Bader's, with its hydrogens'. A face's anions are those down to 1.2 Å under its outer layer of cations.", "space_group_within_0.05_A": "P-1", "its_cut_leaves_two_like_faces": true, "the_crystal": {"coordination": 6.8, "bond_A": 2.125, "bader_charge_e": 2.65, "anions": ["4 O on 3 cations at 2.08 Å, -1.30 e", "4 O on 4 cations at 2.19 Å, -1.35 e"]}, "layers_of_cations_from_the_top": {"coordination": [6.4, 6.8, 6.7, 6.8, 6.8, 6.7, 6.8, 6.4], "bond_A": [2.116, 2.139, 2.123, 2.126, 2.126, 2.123, 2.139, 2.116], "bader_charge_e": [2.61, 2.64, 2.65, 2.65, 2.65, 2.65, 2.64, 2.61]}, "spacings_between_them_A": [1.431, 2.14, 1.485, 2.117, 1.485, 2.14, 1.432], "their_changes_from_the_crystal's_percent": [-4.8, 1.8, -1.3, 0.7, -1.3, 1.8, -4.8], "each_face's_anions_and_any_foreign_ones_inside": {"top": ["1 NH2 on 2 cations at 2.26 Å, -0.62 e", "1 NH3 on 0 cations, +0.01 e", "1 NH3 on 1 cation at 2.32 Å, +0.06 e", "4 O on 3 cations at 2.10 Å, -1.31 e", "1 OH on 1 cation at 2.05 Å, -0.71 e"], "bottom": ["1 NH2 on 2 cations at 2.26 Å, -0.62 e", "1 NH3 on 0 cations, +0.01 e", "1 NH3 on 1 cation at 2.32 Å, +0.06 e", "4 O on 3 cations at 2.10 Å, -1.31 e", "1 OH on 1 cation at 2.05 Å, -0.71 e"]}, "cell_A": [[5.249, 0.0, 0.0], [-0.822, 7.215, 0.0], [0.0, 0.0, 33.7]], "fractional_positions": {"H": "0.5219 0.4952 0.7923; 0.7572 0.4210 0.7671; 0.2422 0.7796 0.7616; 0.2169 0.2893 0.7592; 0.9286 0.7339 0.7577; 0.0769 0.9495 0.7488; 0.5379 0.5178 0.7431; 0.5418 0.0184 0.7124; 0.6301 0.8112 0.7121; 0.3984 0.9964 0.2879; 0.4867 0.7892 0.2877; 0.4912 0.2888 0.2569; 0.9511 0.8582 0.2513; 0.0998 0.0737 0.2424; 0.8120 0.5183 0.2408; 0.7860 0.0282 0.2385; 0.2721 0.3854 0.2329; 0.5071 0.3105 0.2077", "N": "0.6417 0.5242 0.7690; 0.0878 0.8095 0.7456; 0.5372 0.9009 0.6958; 0.4912 0.9067 0.3042; 0.9404 0.9983 0.2544; 0.3873 0.2819 0.2310", "O": "0.0960 0.2192 0.7421; 0.3597 0.5190 0.6922; 0.8765 0.5311 0.6891; 0.0525 0.0125 0.6703; 0.7134 0.2369 0.6547; 0.2443 0.3375 0.6306; 0.8925 0.7291 0.6280; 0.3978 0.7418 0.6280; 0.4674 0.0370 0.5868; 0.9667 0.0475 0.5853; 0.6175 0.4304 0.5829; 0.1338 0.5297 0.5621; 0.8162 0.7631 0.5447; 0.3303 0.8608 0.5247; 0.9803 0.2442 0.5220; 0.4824 0.2533 0.5197; 0.5461 0.5543 0.4803; 0.0482 0.5635 0.4781; 0.6983 0.9468 0.4753; 0.2124 0.0445 0.4553; 0.8948 0.2779 0.4379; 0.4110 0.3772 0.4171; 0.0620 0.7601 0.4147; 0.5613 0.7706 0.4133; 0.6307 0.0658 0.3720; 0.1361 0.0785 0.3720; 0.7843 0.4700 0.3694; 0.3152 0.5707 0.3453; 0.9760 0.7951 0.3298; 0.1521 0.2765 0.3109; 0.6689 0.2886 0.3078; 0.9325 0.5886 0.2579", "Hf": "0.0668 0.2960 0.6840; 0.1540 0.7493 0.6789; 0.6020 0.4982 0.6431; 0.7050 0.9723 0.6348; 0.1616 0.8015 0.5786; 0.2532 0.2748 0.5724; 0.6970 0.0169 0.5339; 0.7845 0.4897 0.5289; 0.2441 0.3179 0.4711; 0.3317 0.7907 0.4661; 0.7754 0.5329 0.4277; 0.8670 0.0062 0.4214; 0.3236 0.8353 0.3652; 0.4266 0.3094 0.3569; 0.8746 0.0582 0.3211; 0.9617 0.5116 0.3160"}}, "notes_on_the_results": {"doubts": ["Some of its molecules are on no cation, and can turn at little cost, so its levels and the vacuum's step are those of just one of many nearly tied arrangements."]}, "run_times": ["a crystal's r²SCAN+rVV10 relaxation in VASP, with steps from PET-MAD (12 atoms): 473 s on 16 vCPUs (AMD EPYC).", "a search of the faces with the learned potential PET-MAD, 7 runs (48 to 72 atoms): 143 to 864 s each on 16 vCPUs (AMD EPYC, Intel Xeon).", "a film's r²SCAN+rVV10 relaxation in VASP, with steps from PET-MAD, 7 runs (48 to 72 atoms): 497 to 1,483 s each on 16 vCPUs (AMD EPYC).", "relaxations with the learned potential PET-MAD, 4 runs (48 to 72 atoms): 19 to 50 s each on 8 vCPUs (AMD EPYC).", "a film's single points in VASP, in r²SCAN+rVV10, r²SCAN, PBEsol and the LDA, with Bader's charges by critic2, 2 runs (48 to 72 atoms): 893 to 1,404 s each on 16 vCPUs (AMD EPYC).", "a film's one-shot HSE06 single point in VASP, after one in r²SCAN+rVV10, 2 runs (48 to 72 atoms): 683 to 1,025 s each on 16 vCPUs (AMD EPYC, Intel Xeon).", "a crystal's single points in VASP, in r²SCAN+rVV10, r²SCAN, PBEsol and the LDA, with Bader's charges by critic2 (12 atoms): 161 s on 8 vCPUs (AMD EPYC).", "a crystal's one-shot HSE06 single point in VASP, after one in r²SCAN+rVV10, 2 runs (12 atoms): 135 to 168 s each on 8 vCPUs (AMD EPYC).", "a crystal's single points in VASP, in r²SCAN+rVV10, r²SCAN, PBEsol and the LDA, with Bader's charges by critic2 (12 atoms): 176 s on 16 vCPUs (AMD EPYC).", "a film's HSE06 single point in VASP, after one in r²SCAN+rVV10 (48 atoms): 2,405 s on 32 vCPUs (Intel Xeon).", "a crystal's HSE06 single point in VASP, after one in r²SCAN+rVV10 (12 atoms): 1,142 s on 32 vCPUs (AMD EPYC).", "a molecule's r²SCAN+rVV10 relaxation in VASP, and its single points in the other functionals (4 atoms): 344 s on 16 vCPUs (Intel Xeon)."]}